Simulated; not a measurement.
{"formula": "Ba2SrNp3N8", "space_group": "R3m", "property": "band gap", "method": {"name": "HSE06, without phonons or spin–orbit coupling", "program": "dft", "known_error": "We have no test on such magnets, and in our tests on four magnetic dioxides of actinides HSE06 missed the measured gap by 0.3 eV on average."}, "notes": ["The least direct gap is taken within one spin.", "Spin–orbit coupling, which is left out, splits a partly filled f shell, and may change this gap markedly.", "Coordinates of k are in the reciprocal axes of the conventional cell.", "The remaining notes are on the crystal's structure and ground state.", "A partly filled 5f shell has several states in r²SCAN, and a calculation can end in one that is up to 0.1 eV per atom above the lowest, with another gap and another ranking of the magnetic orders.", "The ground state's moments on neptunium are the spins alone, without the orbital moments that spin–orbit coupling brings. The real moments on neptunium, and their order, may be quite different, or they may vanish.", "r²SCAN puts the filled 5f levels of neptunium too high and the empty ones too low, so the real gap may be much wider than r²SCAN's.", "r²SCAN can choose the wrong magnetic order, or give one to a crystal that really has none."], "caution": "The crystal's structure or ground state is in some doubt; see the notes after the results.", "structure": {"cell": {"a": 6.98, "c": 18.826}, "sites": [["Ba", "3a", 0, 0, 0], ["Ba", "3a", 0, 0, 0.3812], ["Sr", "3a", 0, 0, 0.5976], ["Np", "9b", 0.1666, 0.8334, 0.8333], ["N", "3a", 0, 0, 0.2241], ["N", "3a", 0, 0, 0.7754], ["N", "9b", 0.1413, 0.8587, 0.1129], ["N", "9b", 0.1928, 0.8072, 0.5551]], "relaxed_in": "r²SCAN", "starting_structure": "a calculated one from the Alexandria database"}, "values": {"band_gap_eV": 1.8, "gap_type": "indirect", "valence_top_at": "zone-boundary point k = (0, 0.5, 1)", "conduction_bottom_at": "zone-boundary point k = (0, 0, 1.5)", "least_direct_gap_eV": 1.85, "least_direct_gap_at": "zone-boundary point k = (0, 0.5, 1)", "band_gap_with_spin_orbit_eV": null}, "ground_state": {"method": "r²SCAN", "program": "dft", "energy_above_hull_meV_per_atom": 79, "band_gap_eV": 1.08, "band_gap_with_spin_orbit_eV": 0.79, "magnetic_order": "ferrimagnetic", "kind_of_order_is_decided_in_this_method": false}, "notes_on_the_results": {"notes": ["Both edges belong to the majority spin.", "HSE06 with spin–orbit coupling isn't set up here for magnets. The change that the coupling makes in r²SCAN would leave a gap of 1.51 eV, but what it does to this partly filled shell there needn't hold in HSE06.", "The remaining notes are on the crystal's structure and ground state.", "The magnetic order is undecided, since the lowest states are too close to rank with confidence."]}, "run_times": {"this_property": ["HSE06 single point with band energies, 2 runs (14 atoms, 3×3×3 k-mesh, bands at 7 k-points, spin-polarised): 3.1 to 5.5 min each on 16 vCPUs.", "PBEsol+U single point, 2 runs (14 atoms, 16 k-points, spin-polarised): 35 to 47 s each on 4 vCPUs (Intel Xeon).", "PBEsol+U search for the lowest filling of the orbitals (14 atoms, 16 k-points, spin-polarised, light settings): 42 s on 4 vCPUs (Intel Xeon).", "Together these used 2.4 vCPU-hours."]}}